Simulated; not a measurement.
{"series": "Binding of L, with a charge of −4, to give Co(III) with 1 × L, at a net charge of −1", "what_changes": "the ligand L", "about": "These values are gathered from the members' own records, and the series may have further members that aren't given here. A pair of members is compared in the methods that have both. The methods disagree on it if two put it in opposite orders, each by more than any stated margin, and it's otherwise too close to tell if one is within that margin. Signs are counted likewise. A percentage is null where the mean size is within the margin. Agreement between methods doesn't show that they're right.", "quantities": [{"quantity": "log₁₀ K of binding, with 12 outer waters", "methods_and_checks": ["Single points in def2-TZVPD and SMD water, with any CCSD(T) in a local approximation (DLPNO) and near its basis limit, on B3LYP-D4's structures and vibrations of the lowest forms that a learned potential proposed, at 25 °C. Any CCSD(T) has ωB97M-V's outer waters. All methods share their arrangements, which scatter by about 6 kJ/mol a solute, so small differences between members may be chance. Against 553 binding constants that were measured, or follow from measured constants, ωB97M-V's values with 12 outer waters were 2.5 powers of ten off on average (50% of their mean size), with a mean error of +1.8. The other methods' average misses were: PBE0-D3(BJ) 3.3, r²SCAN-D4 2.9, CCSD(T) 2.5 (on 131). Between like-charged cases that differ only in the ion or the ligand, the 2741 changes were off by 67% of their measured mean size, and 92% of the 1754 of a power of ten or more had the right sign. Within one oxidation state, the 2708 changes were off by 67% of their measured mean size, and 92% of the 1736 of a power of ten or more had the right sign. The check of ωB97M-V, whose marks were 2 powers of ten, 50% and 85%, was missed."], "members": [{"member": "1-hydroxyethane-1,1-diphosphonate, as C₂H₄O₇P₂⁴⁻", "note": "[Co(H₂O)₆]³⁺ + C₂H₄O₇P₂⁴⁻ ⇌ [Co(C₂H₄O₇P₂)(H₂O)₃]⁻ + 3 H₂O. For a cluster of [Co(C₂H₄O₇P₂)(H₂O)₃]⁻: Its C₂H₄O₇P₂ has a spin population of 1.1 in ωB97M-V, and so is largely a radical. The centre's oxidation state is only formal. Its record lists a doubt.", "ωB97M-V": 24.6, "PBE0-D3(BJ)": 32.7, "r²SCAN-D4": 20.6}, {"member": "ethylenediaminetetraacetate, as C₁₀H₁₂N₂O₈⁴⁻", "note": "[Co(H₂O)₆]³⁺ + C₁₀H₁₂N₂O₈⁴⁻ ⇌ [Co(C₁₀H₁₂N₂O₈)]⁻ + 6 H₂O.", "ωB97M-V": 53.4, "PBE0-D3(BJ)": 57.6, "r²SCAN-D4": 58.2}], "agreement": {"margin": 0.5, "all methods": {"on_each_member's_sign": {"agree": 2, "disagree": 0}, "on_each_pair's_order": {"agree": 1, "disagree": 0}}, "PBE0-D3(BJ) against ωB97M-V": {"on_each_member's_sign": {"agree": 2, "disagree": 0}, "on_each_pair's_order": {"agree": 1, "disagree": 0}, "mean_difference": 6.15, "mean_absolute_difference_as_percent_of_the_mean_size": 15.8, "mean_absolute_difference_in_changes_between_members_as_percent_of_their_mean_size": 13.5}, "r²SCAN-D4 against ωB97M-V": {"on_each_member's_sign": {"agree": 2, "disagree": 0}, "on_each_pair's_order": {"agree": 1, "disagree": 0}, "mean_difference": 0.4, "mean_absolute_difference_as_percent_of_the_mean_size": 11.3, "mean_absolute_difference_in_changes_between_members_as_percent_of_their_mean_size": 30.6}}}, {"quantity": "log₁₀ K of binding, with no outer waters", "methods_and_checks": ["Single points in def2-TZVPD and SMD water, with any CCSD(T) in a local approximation (DLPNO) and near its basis limit, on B3LYP-D4's structures and vibrations of the lowest forms that a learned potential proposed, at 25 °C. Each species' form was chosen by ωB97M-V, allowing for outer waters, and so needn't be its lowest without them, or in another method. Against 553 binding constants that were measured, or follow from measured constants, ωB97M-V's values with no outer waters were 9.3 powers of ten off on average (185% of their mean size), with a mean error of +9.3. The other methods' average misses were: PBE0-D3(BJ) 10.0, r²SCAN-D4 10.1, LC-ωPBE-D3(BJ) 10.4, CCSD(T) 9.1 (on 188). Between like-charged cases that differ only in the ion or the ligand, the 2741 changes were off by 121% of their measured mean size, and 93% of the 1754 of a power of ten or more had the right sign. Within one oxidation state, the 2708 changes were off by 120% of their measured mean size, and 93% of the 1736 of a power of ten or more had the right sign. The check of ωB97M-V, whose marks were 2 powers of ten, 50% and 85%, was missed."], "members": [{"member": "1-hydroxyethane-1,1-diphosphonate, as C₂H₄O₇P₂⁴⁻", "note": "[Co(H₂O)₆]³⁺ + C₂H₄O₇P₂⁴⁻ ⇌ [Co(C₂H₄O₇P₂)(H₂O)₃]⁻ + 3 H₂O. For [Co(C₂H₄O₇P₂)(H₂O)₃]⁻: Its C₂H₄O₇P₂ has a spin population of 1.1 in ωB97M-V, and so is largely a radical. The centre's oxidation state is only formal. Its record lists a doubt.", "ωB97M-V": 60.1, "PBE0-D3(BJ)": 67.6, "r²SCAN-D4": 56.5, "LC-ωPBE-D3(BJ)": 61.3}, {"member": "ethylenediaminetetraacetate, as C₁₀H₁₂N₂O₈⁴⁻", "note": "[Co(H₂O)₆]³⁺ + C₁₀H₁₂N₂O₈⁴⁻ ⇌ [Co(C₁₀H₁₂N₂O₈)]⁻ + 6 H₂O.", "ωB97M-V": 86.9, "PBE0-D3(BJ)": 89.0, "r²SCAN-D4": 90.0, "LC-ωPBE-D3(BJ)": 93.2}], "agreement": {"margin": 0.5, "all methods": {"on_each_member's_sign": {"agree": 2, "disagree": 0}, "on_each_pair's_order": {"agree": 1, "disagree": 0}}, "PBE0-D3(BJ) against ωB97M-V": {"on_each_member's_sign": {"agree": 2, "disagree": 0}, "on_each_pair's_order": {"agree": 1, "disagree": 0}, "mean_difference": 4.8, "mean_absolute_difference_as_percent_of_the_mean_size": 6.5, "mean_absolute_difference_in_changes_between_members_as_percent_of_their_mean_size": 20.1}, "r²SCAN-D4 against ωB97M-V": {"on_each_member's_sign": {"agree": 2, "disagree": 0}, "on_each_pair's_order": {"agree": 1, "disagree": 0}, "mean_difference": -0.25, "mean_absolute_difference_as_percent_of_the_mean_size": 4.6, "mean_absolute_difference_in_changes_between_members_as_percent_of_their_mean_size": 25.0}, "LC-ωPBE-D3(BJ) against ωB97M-V": {"on_each_member's_sign": {"agree": 2, "disagree": 0}, "on_each_pair's_order": {"agree": 1, "disagree": 0}, "mean_difference": 3.75, "mean_absolute_difference_as_percent_of_the_mean_size": 5.1, "mean_absolute_difference_in_changes_between_members_as_percent_of_their_mean_size": 19.0}}}, {"quantity": "the product's shortest bond from the centre to that ligand, in Å", "methods_and_checks": ["B3LYP-D4 in C-PCM water, with no outer waters. Each species' form was chosen by ωB97M-V, allowing for outer waters, and so needn't be its lowest without them, or in another method."], "members": [{"member": "1-hydroxyethane-1,1-diphosphonate, as C₂H₄O₇P₂⁴⁻", "note": "In [Co(C₂H₄O₇P₂)(H₂O)₃]⁻. For [Co(C₂H₄O₇P₂)(H₂O)₃]⁻: Its C₂H₄O₇P₂ has a spin population of 1.1 in ωB97M-V, and so is largely a radical. The centre's oxidation state is only formal.", "B3LYP-D4": 2.065}, {"member": "ethylenediaminetetraacetate, as C₁₀H₁₂N₂O₈⁴⁻", "note": "In [Co(C₁₀H₁₂N₂O₈)]⁻.", "B3LYP-D4": 1.902}]}]}